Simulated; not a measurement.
{"formula": "C17H15BrN2O3", "space_group": "P-1", "property": "relaxed structure and formation energy", "method": {"name": "r²SCAN+rVV10", "program": "dft", "known_error": "On molecular and organic crystals with hydrogen in our tests, none with a Hubbard U, it put 14 formation energies 0.1 eV per atom below their measured enthalpies, and made volumes 5% too small, on average. Its competing phases and elements may have used any of our builds. Put on one zero, their energies agreed within 0.13 meV per atom in nine of ten, but about one magnetic run in fifty ended in another state."}, "notes": ["The hull is built from a list of measured and predicted phases of these elements, in the same method. Most of those were relaxed by a learned potential and then loosely by DFT, which in a few left the potential's cell as it was.", "The formation energy leaves out zero-point energy, which matters with so much hydrogen, and in our tests those of compounds rich in N–H bonds lay 0.06 to 0.19 eV per atom below their measured enthalpies.", "The cohesive energy is relative to free atoms, and not to free molecules.", "An organic compound can lie far above the hull and still keep, since its bonds change only over high barriers.", "The groups are judged by their atoms' distances, and leave out bonds to metals.", "A label such as C1 counts that element's sites, in the structure's order.", "The formation energy is relative to graphite, H₂ molecules, O₂ molecules, N₂ molecules and solid Br₂.", "Our list of phases has no other structure of this formula, so none was compared.", "In a crystal of molecules, the gap in r²SCAN+rVV10 was typically 35 to 45% narrower than by G₀W₀ in our tests."], "values": {"formation_energy_eV_per_atom": -0.12, "energy_above_hull_meV_per_atom": 284, "cohesive_energy_eV_per_atom": 5.01, "band_gap_eV": 3.77, "gap_is_direct": false, "least_direct_gap_eV": 3.79, "density_g_per_cm3": 1.61, "volume_Å3_per_atom": 10.17, "magnetic_order": "none", "covalent_groups_of_non_metals_per_formula_unit": {"C17H15BrN2O3": 1}, "dimensions_of_bonding": 0, "is_polar": false, "nearest_neighbours_Å": {"H–N": 1.03, "C–H": 1.08, "C–O": 1.22, "C–N": 1.35, "C–C": 1.38, "O–N": 1.39, "C–Br": 1.9}, "neighbours": {"C1, C2, C4, C13, C14, C15, C16 and C17": "1 H at 1.08 Å and 2 C at 1.38 to 1.40 Å (C–C–C 119 to 121°)", "C3 and C11": "1 O at 1.22 to 1.23 Å, 1 N at 1.35 to 1.36 Å (O–C–N 120 to 125°) and 1 C at 1.55 Å", "C5 and C12": "3 C at 1.38 to 1.53 Å", "C6": "3 H at 1.09 Å and 1 O at 1.44 Å", "C7": "2 C at 1.38 and 1.39 Å (120° apart) and 1 Br at 1.90 Å", "C8": "3 H at 1.09 Å and 1 N at 1.45 Å", "C9": "4 C (1 at 1.51, 1 at 1.53 and 2 at 1.55 Å)", "C10": "2 C at 1.38 and 1.40 Å and 1 N at 1.39 Å", "H1, H2, H3, H4, H5, H6, H7, H8, H9, H10, H11, H12, H14 and H15": "1 C at 1.08 to 1.09 Å", "H13": "1 N at 1.03 Å, facing 1 O at 1.82 Å (N–H···O 164°)", "O1": "1 N at 1.39 Å and 1 C at 1.44 Å (N–O–C 110°)", "O2 and O3": "1 C at 1.22 to 1.23 Å", "N1": "2 C at 1.35 and 1.45 Å and 1 O at 1.39 Å", "N2": "1 H at 1.03 Å and 2 C at 1.36 and 1.39 Å (C–N–C 111°)", "Br": "1 C at 1.90 Å"}, "lowest_mixture_of_other_formulas": [{"formula": "C", "share_of_atoms": 0.434}, {"formula": "NH3·H2O", "space_group": "Pbca", "share_of_atoms": 0.184, "formation_energy_eV_per_atom": -0.675}, {"formula": "H2O", "space_group": "R-3", "share_of_atoms": 0.158, "formation_energy_eV_per_atom": -1.067, "structure_is_from": "the Materials Project"}, {"formula": "NH4Br", "space_group": "P-43m", "share_of_atoms": 0.158, "formation_energy_eV_per_atom": -0.6, "structure_is_from": "the Materials Project"}, {"formula": "CH4", "space_group": "I-43m", "share_of_atoms": 0.066, "formation_energy_eV_per_atom": -0.258, "structure_is_from": "the Materials Project"}], "energy_above_that_mixture_meV_per_atom": 284}, "structure": {"cell": {"a": 7.713, "b": 9.487, "c": 11.29, "alpha": 87.8, "beta": 79.83, "gamma": 71.97}, "sites": [["C", "2i", 0.0096, 0.2255, 0.3989], ["C", "2i", 0.0291, 0.6209, 0.597], ["C", "2i", 0.0464, 0.9164, 0.264], ["C", "2i", 0.0573, 0.4528, 0.3143], ["C", "2i", 0.1375, 0.146, 0.3048], ["C", "2i", 0.1703, 0.7701, 0.8694], ["C", "2i", 0.1871, 0.3712, 0.2203], ["C", "2i", 0.1992, 0.087, 0.8439], ["C", "2i", 0.2041, 0.9824, 0.2741], ["C", "2i", 0.2271, 0.2188, 0.2159], ["C", "2i", 0.3268, 0.9799, 0.1492], ["C", "2i", 0.3233, 0.8857, 0.3597], ["C", "2i", 0.3266, 0.9374, 0.4727], ["C", "2i", 0.4251, 0.7392, 0.3254], ["C", "2i", 0.4298, 0.8437, 0.5505], ["C", "2i", 0.4677, 0.3008, 0.4843], ["C", "2i", 0.4703, 0.3527, 0.5976], ["H", "2i", 0.0257, 0.5723, 0.3179], ["H", "2i", 0.0605, 0.8282, 0.531], ["H", "2i", 0.128, 0.5578, 0.5229], ["H", "2i", 0.1139, 0.6931, 0.9254], ["H", "2i", 0.1222, 0.1932, 0.8896], ["H", "2i", 0.2004, 0.7352, 0.775], ["H", "2i", 0.2902, 0.1069, 0.7639], ["H", "2i", 0.2493, 0.0502, 0.5016], ["H", "2i", 0.2948, 0.7756, 0.9], ["H", "2i", 0.2797, 0.0136, 0.9043], ["H", "2i", 0.3863, 0.3725, 0.4237], ["H", "2i", 0.3911, 0.4655, 0.6259], ["H", "2i", 0.4226, 0.1406, 0.0517], ["H", "2i", 0.4219, 0.6975, 0.2381], ["H", "2i", 0.4313, 0.8856, 0.6382], ["O", "2i", 0.0274, 0.9104, 0.8879], ["O", "2i", 0.0273, 0.8078, 0.3201], ["O", "2i", 0.4002, 0.8722, 0.0813], ["N", "2i", 0.0739, 0.015, 0.8094], ["N", "2i", 0.3436, 0.1176, 0.1287], ["Br", "2i", 0.3063, 0.4676, 0.0962]], "relaxed_in": "r²SCAN+rVV10", "before_relaxation": {"source": "a measured one from the Crystallography Open Database", "space_group": "P-1", "cell": {"a": 7.912, "b": 9.49, "c": 11.698, "alpha": 86.4, "beta": 77.9, "gamma": 71.56}, "sites": [["C", "2i", 0.0155, 0.222, 0.3932], ["C", "2i", 0.0163, 0.6255, 0.6012], ["C", "2i", 0.0453, 0.9167, 0.2674], ["C", "2i", 0.0719, 0.4483, 0.3126], ["C", "2i", 0.1402, 0.1433, 0.2996], ["C", "2i", 0.161, 0.7712, 0.8693], ["C", "2i", 0.1967, 0.3682, 0.219], ["C", "2i", 0.1997, 0.0836, 0.8301], ["C", "2i", 0.2037, 0.9793, 0.2687], ["C", "2i", 0.2301, 0.2169, 0.2128], ["C", "2i", 0.3215, 0.9793, 0.1447], ["C", "2i", 0.3252, 0.8805, 0.3485], ["C", "2i", 0.3313, 0.9309, 0.4559], ["C", "2i", 0.4274, 0.7352, 0.3136], ["C", "2i", 0.4381, 0.8363, 0.5276], ["C", "2i", 0.4599, 0.3065, 0.5073], ["C", "2i", 0.4649, 0.3565, 0.6147], ["H", "2i", 0.0473, 0.5526, 0.3175], ["H", "2i", 0.0471, 0.827, 0.5476], ["H", "2i", 0.1006, 0.5706, 0.5368], ["H", "2i", 0.1245, 0.7018, 0.9274], ["H", "2i", 0.1455, 0.1387, 0.9038], ["H", "2i", 0.177, 0.733, 0.7906], ["H", "2i", 0.2255, 0.1521, 0.7675], ["H", "2i", 0.2628, 0.0296, 0.4806], ["H", "2i", 0.2758, 0.7819, 0.8803], ["H", "2i", 0.3132, 0.0067, 0.8383], ["H", "2i", 0.3868, 0.37, 0.4582], ["H", "2i", 0.394, 0.4547, 0.6397], ["H", "2i", 0.4171, 0.1386, 0.0652], ["H", "2i", 0.4233, 0.6991, 0.2406], ["H", "2i", 0.4405, 0.8709, 0.6015], ["O", "2i", 0.022, 0.914, 0.8837], ["O", "2i", 0.0237, 0.8129, 0.3287], ["O", "2i", 0.3906, 0.8734, 0.0784], ["N", "2i", 0.0733, 0.0144, 0.8014], ["N", "2i", 0.3424, 0.1162, 0.1253], ["Br", "2i", 0.3152, 0.4659, 0.0973]]}}, "measured": ["Measured at 150 K: a = 7.912 Å, b = 9.490 Å, c = 11.698 Å, α = 86.40°, β = 77.90° and γ = 71.56° (Journal of Organic Chemistry, 2007; COD 4022845). The relaxed volume is 5.1% smaller. In the measured cell, the relaxed fractional coordinates put every atom but H within 0.27 Å of its measured place, and every H within 0.77 Å. A measured place of H is often rough, above all where it was found with X-rays, which hardly see H and put it too near the atom that it is bonded to."], "notes_on_the_results": {"notes": ["DFT reaches this structure both by itself and after a learned potential has taken the relaxation's first steps. No distortion of lower symmetry was looked for, except any that an order of spins or orbitals brings, so the crystal may be unstable against one.", "Its volume ends 5% smaller than in the measured structure from which it began. The calculation leaves out thermal and zero-point expansion.", "The strongest bonds, judged by their lengths, form separate C₁₇H₁₅O₃N₂Br groups, and the shortest contact between those is H–O at 1.82 Å. Between atoms other than H it is O–N at 2.82 Å.", "No moments survive from a start with parallel spins.", "The band gap is indirect, from the zone-boundary point k = (0, 0.5, −0.5) to a point near k = (0.3, 0.24, 0.25). The least direct gap lies at Γ. Here k is in the reciprocal axes of the conventional cell."]}, "run_times": {"relaxation_and_ground_state": ["The learned potential PET-MAD, first guess at the structure, which DFT may not use (76 atoms): 76 s on 4 vCPUs (AMD EPYC).", "r²SCAN+rVV10 single point, 2 runs (76 atoms, 12 k-points, spin-polarised): 12 to 18 s each on 16 vCPUs (AMD EPYC).", "r²SCAN+rVV10 relaxation, 4 runs (76 atoms): from 14 s (12 k-points, 2 steps) to 87 s (12 k-points, 20 steps) on 16 vCPUs, summing to 3.1 min.", "r²SCAN+rVV10 single point with band energies, 2 runs (76 atoms, 12 k-points): 45 s (bands at 45 k-points) and 62 s (bands at 70 k-points) on 16 vCPUs (Intel Xeon).", "Together these used 91 vCPU-minutes."]}}